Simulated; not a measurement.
{"formula": "Ba2EuPtO6", "space_group": "Fm-3m", "property": "band gap", "method": {"name": "HSE06, without phonons or spin–orbit coupling", "program": "The DFT code, with its own PAW data", "known_error": "In our one test on a magnet of a 4d or 5d metal HSE06's gap was about 2 eV wider than the measured one, and in 44 magnetic insulators of 3d metals it missed by 0.7 eV on average."}, "notes": ["HSE06 with spin–orbit coupling isn't set up here for magnets.", "Spin–orbit coupling, which is left out, splits a partly filled f shell, and may change this gap markedly.", "The remaining notes are on the crystal's structure and ground state.", "r²SCAN puts Eu's filled 4f levels too high, which narrows the gap of a compound of divalent Eu or closes it, and its volume can be 5% too small. It also binds trivalent Eu too weakly, by about 0.6 eV for each Eu atom beyond its usual error, in our test against measurement.", "Without a U, r²SCAN can turn an insulating oxide or halide with moments into a metal.", "The magnetic orders were compared without spin–orbit coupling, which is strong on Pt, and can change which is lowest.", "r²SCAN can give a metal moments that are too large, or that the real one lacks, and can choose the wrong order."], "caution": "Some of these results are doubtful; see the notes after them.", "values": {"band_gap_eV": 0.33, "gap_type": null, "least_direct_gap_eV": null, "band_gap_with_spin_orbit_eV": null}, "structure": {"cell": {"a": 8.434}, "sites": [["Ba", "8c", 0.25, 0.25, 0.25], ["Eu", "4a", 0, 0, 0], ["Pt", "4b", 0.5, 0.5, 0.5], ["O", "24e", 0.2656, 0, 0]], "relaxed_in": "r²SCAN", "starting_structure": "a calculated one from the Alexandria database"}, "ground_state": {"method": "r²SCAN", "program": "dft", "energy_above_hull_meV_per_atom": 0, "band_gap_eV": 0.0, "band_gap_with_spin_orbit_eV": 0.0, "magnetic_order": "ferrimagnetic"}, "notes_on_the_results": {"notes": ["By itself the majority spin has a gap of 0.33 eV, and the minority spin one of 4.20.", "The band edges were sought over the whole zone, but the least direct gap wasn't.", "HSE06's state is the lowest that the DFT code found in a search among other orbitals, spin states and valences, in the ground state's cell and magnetic order.", "It lies 15 meV per atom below the state that HSE06 reaches without a search, which has no gap.", "Its electrons have less symmetry than the structure, which wasn't relaxed in that state.", "A distortion would probably widen the gap.", "The search can miss a lower state, and doesn't try orders of the charges or orbitals that need a larger cell.", "The gap is from a k-mesh of 125 points, and changes by under 1% on one of 343.", "HSE06 can hold up moments and open a false gap in a compound of a 4d or 5d metal that is really a metal, as many ruthenates and molybdates are.", "The remaining notes are on the crystal's structure and ground state.", "Its Eu has a moment of about 6 μB, which marks it as trivalent, or nearly so. The real trivalent ion has no moment in its ground state, since its orbital moment, which is left out here, cancels its spin. r²SCAN also puts its one empty majority-spin 4f level at or just above the Fermi level, which closes any real gap or makes it far too narrow.", "A distortion to a lower symmetry shifts atoms by up to 0.01 Å, which is averaged out in the structure that is given.", "Spin–orbit coupling takes the ground state's density of states at the Fermi level from 0.65 to 0.48 per eV per atom. So large a change may come from a sharp peak, and is then unreliable."]}, "run_times": {"this_property": ["HSE06 single point (10 atoms, 5×5×5 k-mesh, spin-polarised): 35 s on 16 vCPUs (Intel Xeon).", "HSE06 search for a lower state of the electrons (10 atoms, 5×5×5 k-mesh, spin-polarised): 28 min on 16 vCPUs (Intel Xeon).", "HSE06 single point with a search for the band edges (10 atoms, 5×5×5 k-mesh, spin-polarised): 30 s on 16 vCPUs (Intel Xeon).", "HSE06 single point with a search for the band edges, on a denser k-mesh (10 atoms, 7×7×7 k-mesh, spin-polarised): 82 s on 16 vCPUs (Intel Xeon).", "Together these used 8.2 vCPU-hours."]}}